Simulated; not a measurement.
{"film": "amorphous Y₂Si₂O₇", "guest": "Cs", "method": "Plane-wave PAW DFT in our DFT code, at Γ, in fixed periodic cells with one added atom of the guest. Many starts were proposed by a learned potential, and r²SCAN found every structure here, with a cutoff of 330 eV, coarse grids and a held total spin. Energies are single points at those structures, with a free spin and the program's search for lower electronic states, in r²SCAN, r²SCAN+rVV10 and PBEsol at 570 eV, and in HSE06 and DD-PBE0 at 510 eV. (The cutoffs are smooth, and the program's warnings quote their upper ends, 10% higher.) Another method may prefer another site, spin or path than r²SCAN's. DD-PBE0 is PBE0 with 1/ε∞ of exact exchange, here 0.32. A full shell with a wide gap was tested for a magnetic state only in r²SCAN. There is no spin–orbit coupling, and no thermal or zero-point term. A cell's highest filled and lowest empty Kohn–Sham levels are given where they lie at the guest, shifted for its images, which can put them outside the gap.", "cells": "The film is modelled by 5 periodic cells, with no surface, which were chosen from 8 for a low energy and a wide gap. They were quenched from the melt, with springs to keep hot anions from pairing: 5 by the learned potential NEP89, under 1 GPa, at a median of about 9 K/ps. The learned potential PET-MAD-S 1.6 then annealed each briefly and kept whichever of 210 or more local disturbances lowered it, and r²SCAN+rVV10 relaxed it to zero stress. This record uses 2 of them.", "check_against_measurements": "We found no measured energy of solution or charge level to check these against. Ten ions' bonds in silica, two silicate glasses and As₂Se₃ were a mean of 3.7% from those in X-ray absorption, and mostly too long, which missed our mark of 3%. The measured ions have compensating charges nearby, which these lack, and six are in a glass of another composition.", "known_errors": "Cells scatter by a median 0.14 eV, and in 10 trials another seed's first search moved the stablest energy by a mean of 0.15 eV (each about 6% of a typical one), and at worst by 0.65 eV. In cells four times as large, 9 energies at charge +1 moved by a mean of 0.02 eV (about 1%), 16 at +2 by 0.10 eV (2%), and 10 at higher charges by 0.25 eV (5%), and at worst by 0.53 eV. About a tenth of charged sites have a potential that is centred away from the guest, and can be further off. VASP's r²SCAN, at the same structures, differed from 21 energies of solution by a mean of 0.04 eV (1.5%). A search twice as hard found a site over 0.1 eV lower for 16 of 81 charges, and ended that much higher for 3. Real films have rarer and deeper sites, and other defects, than a few small cells do, and their density may differ.", "film_alone": {"atoms_in_a_cell": {"O": 70, "Si": 20, "Y": 20}, "density_g_per_cm3": 4.04, "r²SCAN_permittivity_at_Γ_as_a_median_of_three_cells": {"static": 10.99, "optical": 3.09}, "gap_at_Γ_eV": {"r²SCAN": 4.9, "r²SCAN+rVV10": 4.79, "PBEsol": 4.26, "HSE06": 6.02, "DD-PBE0": 7.46}}, "definitions": "An energy of solution is that of moving one atom from its own crystal (bcc Cs, relaxed in each semilocal method on a dense mesh), or from the vacuum, to the lowest site found in a cell. Any electrons go to or from the middle of that method's gap. A real contact sets another Fermi level, and each eV higher adds the charge × 1 eV, so a negative energy needn't mean that the metal dissolves. A charge is the whole cell's, and needn't be the guest's oxidation state. Its images are corrected by Kumagai and Oba's scheme. Charges from 0 to +1 were tried. A learned potential relaxed over 100 starts in a cell, in its voids and its bonds, and at each charge r²SCAN relaxed the lowest few and some others. The guest replaces no atom, so a slow reaction with the film could end lower. A charge has values only if r²SCAN leaves no loose electron, hole or spin in the film in at least half of the cells, though the film's own bonds may take up or give a pair of electrons. A level under 0 or over the gap lies in a band. Two of the film's atoms count as bonded up to 0.33 Å over their covalent radii's sum, unless both are Si, Ge, B or P and they share two or more N, O or C neighbours. A bond is listed as broken or made only if their distance also changes by over 0.5 Å, and a metal's contacts with metals, Si or Ge aren't listed.", "stablest_charge_at_mid-gap": {"r²SCAN": "+1", "r²SCAN+rVV10": "+1", "PBEsol": "+1", "HSE06": "+1", "DD-PBE0": "+1"}, "its_mean_energy_of_solution_eV": {"from_its_crystal": {"r²SCAN": -1.36, "r²SCAN+rVV10": -1.84, "PBEsol": -1.4}, "from_the_free_atom": {"r²SCAN": -2.03, "r²SCAN+rVV10": -2.61, "PBEsol": -2.18, "HSE06": -1.84, "DD-PBE0": -2.04}}, "references'_moments_μB": {"the_free_atom": 1.0}, "methods_agree_on": {"the_sign_from_its_crystal": true, "the_sign_from_the_free_atom": true}, "by_charge": {"+1": {"mean_from_its_crystal_eV": {"r²SCAN": -1.36, "r²SCAN+rVV10": -1.84, "PBEsol": -1.4}, "mean_from_the_free_atom_eV": {"r²SCAN": -2.03, "r²SCAN+rVV10": -2.61, "PBEsol": -2.18, "HSE06": -1.84, "DD-PBE0": -2.04}, "r²SCAN_lowest_sites": {"cell 1": {"from_its_crystal_eV": -1.55, "charge_correction_in_that_eV": 0.21, "film's_bonds_changed": "none", "neighbours_Å": "O 2.66, O 2.91, O 2.98, O 3.04, O 3.04, O 3.09, Si 3.12, O 3.13, O 3.15, O 3.29, O 3.34, O 3.37", "guest's_Bader_charge_e": 0.84, "cell's_moment_μB": 0, "atoms_within_3.6_Å_of_the_guest_xyz": "O -1.70 2.05 -0.11; O 1.40 -0.84 -2.41; O 0.74 1.88 -2.20; O -1.38 -1.64 2.15; O 0.96 -2.55 1.36; O 2.64 1.42 0.76; Si 0.17 -1.77 2.57; O -1.64 0.32 -2.65; O 0.74 -0.32 3.04; O 0.60 3.02 1.16; O -2.98 -1.25 -0.85; O -1.92 1.34 2.42; Y 2.92 0.63 -1.86; Si -2.47 -1.02 -2.35; Si -2.34 2.41 1.29"}, "cell 2": {"from_its_crystal_eV": -1.17, "charge_correction_in_that_eV": 0.19, "film's_bonds_changed": {"broken": {"Y–O": 8}, "made": {"Y–O": 11, "Si–O": 1}}, "neighbours_Å": "O 2.91, O 2.93, O 2.94, O 2.95, O 3.01, O 3.09, O 3.09, O 3.16, O 3.21", "guest's_Bader_charge_e": 0.86, "cell's_moment_μB": 0, "atoms_within_3.6_Å_of_the_guest_xyz": "O -0.15 2.34 -1.73; O -0.38 -2.40 -1.63; O 0.91 0.07 -2.80; O 0.48 -0.88 2.77; O -2.44 1.14 1.33; O 1.86 -2.46 -0.10; O 1.39 2.72 0.48; O 2.87 -0.25 1.29; O -2.93 -1.28 0.25; Si 2.07 -0.57 2.68; Si -3.43 0.25 0.38; Si 0.10 1.51 -3.14; Y -1.28 0.56 3.25; Si 0.76 -3.33 -0.92"}}}}, "charges_with_no_value": {"0": "In r²SCAN an electron lies in the film, away from the guest, in most or all of the cells."}, "run_times": ["the guest's starting places, by geometry alone, 2 runs: 9 to 12 s each on 4 vCPUs (AMD EPYC 9755).", "relaxations with a learned potential, and not DFT, 8 runs (111 atoms): 6 to 48 s each on one shared H100.", "relaxations at each charge, in r²SCAN at the searches' cutoff, in our DFT code, 2 runs (111 atoms): 49 s each on one H100.", "single points in r²SCAN, then r²SCAN+rVV10, then PBEsol, with the search for lower states, in our DFT code, 4 runs (110 to 111 atoms): 135 to 162 s each on 8 vCPUs (AMD EPYC 9755, Intel Xeon).", "single points in HSE06, then DD-PBE0, with the search for lower states, in our DFT code, 2 runs (110 atoms): 15 to 20 s each on one H200.", "single points in HSE06, then DD-PBE0, with the search for lower states, in our DFT code, 2 runs (111 atoms): 15 to 18 s each on one H100.", "relaxations of the film with the guest taken out, in r²SCAN at the searches' cutoff, in our DFT code, 2 runs (110 atoms): 58 to 75 s each on 4 vCPUs (AMD EPYC 9755).", "relaxations at each charge, in r²SCAN at the searches' cutoff, in our DFT code: 4 s on 4 vCPUs (AMD EPYC 9755).", "single points in r²SCAN, with the search for lower states, in our DFT code (110 atoms): 113 s on 8 vCPUs (AMD EPYC 9755).", "the free atom in r²SCAN, in our DFT code (1 atoms): 30 s on 8 vCPUs (AMD EPYC).", "the free atom in r²SCAN+rVV10, in our DFT code (1 atoms): 37 s on 8 vCPUs (AMD EPYC).", "the free atom in PBEsol, in our DFT code (1 atoms): 22 s on 8 vCPUs (AMD EPYC).", "the free atom in HSE06, in our DFT code (1 atoms): 32 s on 8 vCPUs (AMD EPYC).", "the free atom in DD-PBE0, in our DFT code (1 atoms): 42 s on 8 vCPUs (AMD EPYC 9755).", "the guest's own crystal, relaxed in r²SCAN, in our DFT code (1 atoms): 26 s on 8 vCPUs (AMD EPYC).", "the guest's own crystal, relaxed in r²SCAN+rVV10, in our DFT code (1 atoms): 19 s on 8 vCPUs (AMD EPYC).", "the guest's own crystal, relaxed in PBEsol, in our DFT code (1 atoms): 12 s on 8 vCPUs (AMD EPYC)."]}